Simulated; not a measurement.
{"formula": "NiFeSnO4", "space_group": "Imma", "property": "orbital make-up of the electronic states", "method": {"name": "r²SCAN+U (U = 2.4 eV on Ni and 2.5 eV on Fe), with Löwdin's projections of the states", "program": "our DFT code", "known_error": "In our tests on eleven compounds of Cr to Ni, VASP's U, which acts on other orbitals than our DFT code's, gave the d states 1 to 9 points more of the valence edge, in one made the lowest empty state another band's, and moved the d states' centre up by up to 0.4 eV and the anion's p down by up to 0.6 in the five where those were compared, while another choice of orbitals often changes a share by 10 to 60% of itself."}, "notes": ["Our DFT code projects the states on free atoms' orbitals, made orthogonal by Löwdin's method, and our own script averages over energy, so counts and shares are approximate.", "A shell's centre is the mean energy of the middle 80% of its filled states, over all its element's atoms, and its marks are the means around their 10% and 90% points. Its count includes its share of the bonds, so a formally empty shell has one too.", "What a shell has below the lowest energy that is counted, as in the 2s bands of N, O and F, is left out, so its count can be short.", "Energies are from the valence-band top, and states are counted down to −12 eV, or −17 for Sn 5s. A shell may have gaps between its marks, so its centre is a mean and needn't be a level. Weight in a distant band can pull a mark far out, and the centre too.", "The U lowers the filled states of the shell that it acts on and raises the empty ones, so these figures depend on its size.", "The shares of the highest filled and the lowest empty state are means over any states that are degenerate with them. Those within 0.3 eV can differ, since a flatter band nearby can outweigh that state.", "These states are calculated without spin–orbit coupling, which would split Sn 5p.", "The remaining notes are on the crystal's structure and ground state.", "In our tests on oxides, the gap in r²SCAN with a U missed measured ones by 0.5 eV on average, and was about as often too wide as too narrow.", "r²SCAN+U can choose the wrong magnetic order, or give one to a crystal that really has none."], "caution": "Some of these results are doubtful; see the notes after them.", "structure": {"cell": {"a": 6.05, "b": 6.284, "c": 8.577}, "sites": [["Ni", "4c", 0.25, 0.25, 0.25], ["Fe", "4e", 0, 0.25, 0.6476], ["Sn", "4a", 0, 0, 0], ["O", "8h", 0, 0.0232, 0.2378], ["O", "8i", 0.229, 0.25, 0.0049]], "relaxed_in": "r²SCAN+U (U = 2.4 eV on Ni and 2.5 eV on Fe)", "starting_structure": "a calculated one from the Alexandria database"}, "values": {"filled_shells": {"Ni 3d": {"electrons_per_atom": 8.2, "centre_eV": -3.44, "lower_mark_eV": -6.1, "upper_mark_eV": -1.8}, "Fe 3d": {"electrons_per_atom": 6.2, "centre_eV": -3.44, "lower_mark_eV": -6.0, "upper_mark_eV": -0.4}, "Sn 5s": {"electrons_per_atom": 0.7, "centre_eV": -7.94, "lower_mark_eV": -8.5, "upper_mark_eV": -5.1}, "Sn 5p": {"electrons_per_atom": 0.9, "centre_eV": -5.68, "lower_mark_eV": -6.9, "upper_mark_eV": -3.4}, "O 2p": {"electrons_per_atom": 5.1, "centre_eV": -4.21, "lower_mark_eV": -6.8, "upper_mark_eV": -1.9}}, "shares_within_0.3_eV_of_the_valence_band_top_percent": {"Fe 3d": 86, "O 2p": 10, "Ni 3d": 2, "the rest": 1}, "shares_within_0.3_eV_of_the_conduction_band_bottom_percent": {"Sn 5s": 23, "O 2p": 13, "Sn 5p": 1, "Ni 3d": 1, "Fe 3d": 1, "the rest": 62}, "shares_of_the_highest_filled_state_percent": {"Fe 3d": 85, "O 2p": 11, "Ni 3d": 1, "Sn 5p": 1, "the rest": 1}, "shares_of_the_lowest_empty_state_percent": {"Sn 5s": 23, "O 2p": 10, "Ni 3d": 1, "the rest": 66}}, "ground_state": {"method": "r²SCAN+U", "program": "our DFT code", "energy_above_hull_meV_per_atom": 34, "magnetic_order": "antiferromagnetic"}, "notes_on_the_results": {"notes": ["The rest of the states lies in shells that aren't named, such as most elements' outer s, or in no orbital, as between the atoms. At the conduction-band bottom it is so large that the named shells are a poor description. Most metals' empty p shells aren't projected on, so their neighbours' counts and shares take in part of that weight.", "The remaining notes are on the crystal's structure and ground state.", "The lowest calculated mixture of competing phases rests on the fitted energy of Ni, with which that metal's compounds are usually off by 0.1 eV for each of its atoms, and seldom by over 0.3. Alloys and other metal-rich compounds of Ni are left out in r²SCAN+U, and one of them might lower the mixture.", "The electrons with a U may settle in several states, and this is the lowest that a search found in this cell."]}, "run_times": {"this_property": ["Our DFT code, r²SCAN+U single point with density of states (28 atoms, 48 k-points, 567-point k-mesh for the density of states, spin-polarised): 1.9 min on 16 vCPUs (AMD EPYC)."]}}